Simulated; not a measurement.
{"formula": "VPd5Au4", "space_group": "P4/mmm", "property": "magnetic ground state among collinear orders", "method": {"name": "r²SCAN", "program": "dft", "known_error": "On metals of V to Ni other than oxides and halides in our tests, it told rightly whether a magnet has a net moment or is an antiferromagnet in 82 of 96, made strong magnets' net moments 14% too large on average, and gave moments to 13 of 22 that have no magnetic order. Its competing phases and elements may have used any of our builds. Put on one zero, their energies agreed within 0.13 meV per atom in nine of ten, but about one magnetic run in fifty ended in another state."}, "notes": ["The moments are spins alone, and a site's is that within a sphere whose radius is about 0.4 of its atom's shortest bond.", "The values with spin–orbit coupling rest on a further run, with no atom moved and the spins started along c. All the others leave it out.", "Plain r²SCAN's moments in the antiferromagnetic metals that we tested were about right where the measured ones are large, but 1 to 2 μB too high where those are about 2 μB or less. Plain r²SCAN also gives moments, small or large, to many metals that have no magnetic order."], "caution": "Some of these results are doubtful; see the notes after them.", "structure": {"cell": {"a": 2.819, "c": 19.908}, "sites": [["V", "1a", 0, 0, 0], ["Pd", "1d", 0.5, 0.5, 0.5], ["Pd", "2h", 0.5, 0.5, 0.0896], ["Pd", "2h", 0.5, 0.5, 0.2964], ["Au", "2g", 0, 0, 0.1951], ["Au", "2g", 0, 0, 0.3983]], "relaxed_in": "r²SCAN", "starting_structure": "a calculated one from the Alexandria database"}, "values": {"magnetic_order": "antiferromagnetic", "kind_of_order_is_decided_in_this_method": true, "net_moment_μB_per_formula_unit": 0.0, "site_moments_μB": {"V": [1.67, -1.67]}, "with_spin_orbit": {"sizes_of_spin_moments_μB": {"V": 1.64}}, "without_it_on_the_same_k_points": {"sizes_of_spin_moments_μB": {"V": 1.65}}, "list_of_orders": [{"order": "spins opposed in half of the V–V pairs at 2.83 Å, all at 4.00 Å and half at 19.78 Å", "energy_meV_per_magnetic_atom": -42}, {"order": "the ground state's order (spins opposed in half of the V–V pairs at 2.83 Å, all at 4.00 Å and all at 19.78 Å)", "energy_meV_per_magnetic_atom": -41}, {"order": "spins opposed in half of the V–V pairs at 2.83 Å, all at 4.00 Å and none at 19.78 Å", "energy_meV_per_magnetic_atom": -39}, {"order": "spins opposed in half of the V–V pairs at 2.83 Å, half at 4.00 Å and none at 19.78 Å", "energy_meV_per_magnetic_atom": -9.8}, {"order": "parallel spins", "energy_meV_per_magnetic_atom": 0}, {"order": "spins opposed in all of the V–V pairs at 2.83 Å, none at 4.00 Å and all at 19.78 Å", "energy_meV_per_magnetic_atom": 12.0}]}, "ground_state": {"method": "r²SCAN", "program": "dft", "energy_above_hull_meV_per_atom": 30}, "notes_on_the_results": {"notes": ["By their coarse meshes of k-points, the list's energies can be several meV off.", "Spins are opposed in half of the V–V pairs at 2.82 Å and in all at 3.99 Å. The spins form alternating (101) layers, 2.8 Å apart.", "This is the lowest state found from ten collinear starts. The list's distances and energies, per V, are from rougher runs with fewer k-points, on the structure relaxed from parallel spins. With the two compared states relaxed and with the full k-points, this state lies 46 meV per V below parallel spins. The order that is lowest in the list ends 0.4 meV per V above this one. The list leaves out further states, from −5.0 up.", "In its magnetic order, a distortion strains the crystal by up to 0.3%, which is averaged out in the structure that is given."]}}